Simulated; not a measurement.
{"formula": "Ca8PtAu2", "space_group": "C2/m", "property": "Mössbauer parameters", "of": {"nucleus": "197Au"}, "method": {"name": "r²SCAN", "program": "dft", "known_error": "Those of linear gold(I) were 11 to 38% too small, and those of square-planar gold(III) up to 1.9 mm/s off, most of all where the measured one is near zero."}, "notes": ["Spin–orbit coupling is left out, which can move the gradients at and beside Pt and Au. In our tests it moved some heavy elements' by next to nothing, and Bi's in Bi₂Se₃ by over half.", "The line was fitted to shifts from −1.47 to +2.45 mm/s, so one outside that range may be further off."], "values": {"sites": {"Au": {"isomer_shift_mm_per_s": null, "quadrupole_splitting_mm_per_s": -1.54, "Vzz_1e21_V_per_m2": -13.9, "asymmetry": 0.54, "Vzz_axis": "at 68° to its shortest bond (to Ca)"}}}, "structure": {"cell": {"a": 12.69, "b": 9.12, "c": 6.844, "beta": 107.89}, "sites": [["Ca", "4i", 0.1331, 0, 0.7438], ["Ca", "4i", 0.4215, 0, 0.2215], ["Ca", "8j", 0.1473, 0.2031, 0.25], ["Pt", "2a", 0, 0, 0], ["Au", "4i", 0.3206, 0, 0.5652]], "relaxed_in": "r²SCAN", "starting_structure": "a calculated one from the Alexandria database"}, "ground_state": {"method": "r²SCAN", "program": "dft", "energy_above_hull_meV_per_atom": 50, "magnetic_order": "none"}, "notes_on_the_results": {"notes": ["The parameters are for atoms at rest. Velocities are for the γ ray of 77.3 keV. The splitting has the sign of eQVzz, for the ground level's tabulated quadrupole moment Q of +547 mb (Stone, IAEA, INDC(NDS)-0833, 2021).", "At Au the isomer shift comes out as +7.53 mm/s.", "By Löwdin's projections in the DFT code, Au's d orbitals hold 9.68 electrons, and dxy + dx²−y² − (dxz + dyz)/2 − dz² is −0.01, with z along the axis of Vzz. These counts move charge from anions to cations, so they compare only between sites with like neighbours, and to about 0.03 electron. A positive imbalance makes Vzz more positive, but uneven p orbitals, which aren't counted, often outweigh it.", "The isomer shift is against a source in Pt, from the density at the nucleus by a straight line that is fitted to the measured shifts of 12 sites. It misses those by nearly a fifth of their range, so the shift isn't given as a value."]}, "run_times": {"this_property": ["r²SCAN single point with electric field gradients (11 atoms, 490 k-points): 2.3 min on 4 vCPUs (Intel Xeon).", "r²SCAN single point with electric field gradients on a coarser k-mesh as a check (11 atoms, 256 k-points): 68 s on 4 vCPUs (Intel Xeon).", "r²SCAN single point (11 atoms, 256 k-points): 19 s on 16 vCPUs (AMD EPYC).", "Together these used 19 vCPU-minutes."]}}